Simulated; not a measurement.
{"formula": "CsCdAlSb2", "space_group": "Cmme", "property": "Mössbauer parameters", "of": {"nucleus": "121Sb"}, "method": {"name": "r²SCAN+rVV10", "program": "dft", "known_error": "In our tests its isomer shifts missed 16 measured ones by 0.5 mm/s on average, and its quadrupole couplings missed 83 measured ones of various elements, three of them Sb's, by 10% in the median."}, "notes": ["The parameters are for atoms at rest. Velocities are for the γ ray of 37.13 keV. The coupling is eQVzz, for the ground level's tabulated quadrupole moment Q of −543 mb (Stone, IAEA, INDC(NDS)-0833, 2021).", "The isomer shift is against InSb, from the density at the nucleus by a straight line that is fitted to the measured shifts of 16 sites. In our tests that line put InSb itself at +0.47 mm/s, and not at zero. How well it ranks similar crystals hasn't been tested.", "Spin–orbit coupling is left out, which can move the gradients at and beside Sb. In our tests it moved some heavy elements' by next to nothing, and Bi's in Bi₂Se₃ by over half.", "The remaining notes are on the crystal's structure and ground state.", "Without spin–orbit coupling, a narrow gap in r²SCAN+rVV10 of a compound of Sb, Te, Hg or Tl can be too wide as well as too narrow."], "values": {"sites": {"Sb": {"isomer_shift_mm_per_s": 0.01, "quadrupole_coupling_mm_per_s": -4.97, "Vzz_1e21_V_per_m2": 11.3, "asymmetry": 0.09, "Vzz_axis": "at 23° to its shortest bond (to Cd)"}}}, "structure": {"cell": {"a": 6.469, "b": 15.778, "c": 6.95}, "sites": [["Cs", "4g", 0, 0.25, 0.2304], ["Cd", "4c", 0, 0, 0], ["Al", "4b", 0.25, 0, 0.5], ["Sb", "8m", 0, 0.1077, 0.701]], "relaxed_in": "r²SCAN+rVV10", "starting_structure": "a calculated one from the Alexandria database"}, "ground_state": {"method": "r²SCAN+rVV10", "program": "dft", "energy_above_hull_meV_per_atom": 60, "magnetic_order": "none"}, "notes_on_the_results": {"notes": ["By Löwdin's projections, Sb's valence shell holds 1.62 s and 3.89 p electrons, of which the p orbital along the axis of Vzz holds 1.29 electrons, and the two across it 1.30 each on average. These counts move charge from anions to cations, so they compare only between sites with like neighbours, and to about 0.03 electron. In our tests an imbalance of under 0.2 electron followed the gradient poorly. In a few test crystals an s electron was worth about −19 mm/s of shift, and a p electron +1."]}, "run_times": {"this_property": ["r²SCAN+rVV10 single point with electric field gradients (10 atoms, 120 k-points): 34 s on 4 vCPUs (Intel Xeon).", "r²SCAN+rVV10 single point (10 atoms, 120 k-points): 54 s on 4 vCPUs (Intel Xeon).", "Together these used 5.9 vCPU-minutes."]}}